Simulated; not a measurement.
{"formula": "Sr3BiS4", "space_group": "I4/mmm", "property": "Bader charges", "method": {"name": "r²SCAN+rVV10, with Bader's analysis of the density", "program": "our DFT code", "known_error": "In our tests on over 100 crystals, our DFT code's and VASP's mean charges of an element differed by 0.01 e in the median, and by about 0.3 e at most, in perchlorates, where our DFT code's match a calculation with all the electrons."}, "notes": ["Sites are numbered by element in the order of the structure's list, and are given only where an element's atoms differ by 0.05 e or more.", "A Bader charge is not an oxidation state: in a salt it's usually smaller, and in an alloy it also counts how the atoms share the space.", "Our own script averages the atoms' charges, and gives any maximum of the density on a bond between two like atoms of a non-metal or metalloid to those atoms.", "Electrons between the atoms, as in an electride, count as an atom's unless the density has a maximum there.", "The values leave out spin–orbit coupling."], "structure": {"cell": {"a": 6.034, "c": 11.823}, "sites": [["Sr", "2a", 0, 0, 0], ["Sr", "4d", 0, 0.5, 0.25], ["Bi", "2b", 0, 0, 0.5], ["S", "4c", 0, 0.5, 0], ["S", "4e", 0, 0, 0.2535]], "relaxed_in": "r²SCAN+rVV10", "starting_structure": "a calculated one from the Alexandria database"}, "values": {"mean_charges_e": {"Sr": 1.53, "Bi": 0.82, "S": -1.35}, "charges_of_unlike_sites_e": {"S1": -1.3, "S2": -1.41}, "mean_basin_volumes_Å3": {"Sr": 18.8, "Bi": 27.6, "S": 32.8}}, "ground_state": {"method": "r²SCAN+rVV10", "program": "our DFT code", "energy_above_hull_meV_per_atom": 94, "magnetic_order": "none"}, "run_times": {"this_property": ["Our DFT code, r²SCAN+rVV10 single point with Bader charges (8 atoms, 432 k-points): 27 s on 4 vCPUs (Intel Xeon)."]}}